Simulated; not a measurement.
{"formula": "Sr2Pd", "space_group": "Pnma", "property": "surface energy and work function", "of": {"face": "(1 0 0)", "termination": "Sr, with Sr at 1.09 Å and Pd at 1.84 Å beneath it as cut"}, "method": {"name": "r²SCAN on a slab", "program": "dft", "known_error": "In our r²SCAN tests, work functions were 0.2 eV too low on average and up to 0.7 (37 faces of 16 crystals), and five elements' mean surface energies within 21% of measurement; compounds' are untested."}, "notes": ["The surface stress is rough: in our test on one face of a metal, it went from 0.8 to 1.9 N/m with the mesh and the thickness.", "The cut breaks 21.3 Sr–Sr (3.70 to 4.08 Å) and 12.8 Sr–Pd (3.28 to 3.38 Å) bonds per nm², for the two new faces together.", "The slab is bare and stoichiometric. A learned potential (PET-OMat) chose its cut and starting positions, from which r²SCAN relaxed it. A reconstruction may have been missed, and no other thickness was tried."], "structure": {"cell": {"a": 8.36, "b": 4.778, "c": 9.829}, "sites": [["Sr", "4c", 0.0189, 0.25, 0.1675], ["Sr", "4c", 0.1489, 0.25, 0.5685], ["Pd", "4c", 0.2611, 0.25, 0.8804]], "relaxed_in": "r²SCAN", "starting_structure": "a calculated one from the Materials Project", "slab": {"atoms": 24, "thickness_A": 16.7, "surface_cell": {"a": 4.78, "b": 9.83, "gamma": 90.0}}}, "values": {"surface_energy_J_per_m2": 0.48, "work_function_eV": 2.59, "tensile_surface_stress_averaged_over_directions_N_per_m": 1.4, "outer_atoms_move_out_from_slab_middle_A": {"Sr": 0.05}}, "ground_state": {"method": "r²SCAN", "program": "dft", "energy_above_hull_meV_per_atom": 51, "magnetic_order": "none"}, "notes_on_the_results": {"notes": ["Another cut of this face gives 0.41 J/m².", "The remaining notes are on the crystal's structure and ground state.", "Another structure of this formula, one from Alexandria in space group C2/m, lies 39 meV per atom below the crystal."]}, "run_times": {"this_property": ["The learned potential PET-OMat, first guess at the structure, which DFT may not use (12 atoms): 11 s on 4 vCPUs (AMD EPYC).", "The learned potential PET-OMat, screening and relaxations of candidate slabs, 3 runs (at most 112 atoms): from 36 s (1 face) to 5.7 min (13 faces) on 16 vCPUs (AMD EPYC), summing to 7.2 min.", "r²SCAN relaxation in a fixed cell, 6 runs (24 atoms, cell with vacuum): from 39 s (32 k-points, 4 steps) to 64 s (40 k-points, 6 steps) on 16 vCPUs (AMD EPYC), summing to 5.1 min.", "r²SCAN single point, 9 runs: from 19 s (12 atoms, 588 k-points) to 59 s (24 atoms, 60 k-points, cell with vacuum) on 16 vCPUs (AMD EPYC), summing to 5.8 min.", "Together these used 4.8 vCPU-hours.", "These runs were for 6 cuts of its faces together."]}}